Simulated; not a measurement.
{"formula": "YH2", "space_group": "Fm-3m", "property": "relaxed structure and ground state", "method": {"name": "PBE+D3", "program": "dft", "in_general": "The crystal is relaxed with density functional theory in a plane-wave PAW code, using PBE+D3, with spin. That is PBE, a GGA functional, with the D3(BJ) correction for dispersion forces. DFT starts from a learned potential's guess (PET-MAD or PET-OMat) where that lies near the starting structure, and from the starting structure too where the guess goes far. A few collinear magnetic orders are tried wherever a moment survives, and the relaxation keeps the starting symmetry unless such an order lowers it. All this is at 0 K, for perfectly ordered crystals, without zero-point energy, spin–orbit coupling or a Hubbard U."}, "values": {"volume_Å3_per_atom": 11.4, "density_g_per_cm3": 4.42, "formation_energy_eV_per_atom": -0.78, "band_gap_eV": 0.0, "magnetic_order": "none"}, "structure": {"cell": {"a": 5.152}, "sites": [["Y", "4a", 0, 0, 0], ["H", "8c", 0.25, 0.25, 0.25]], "relaxed_in": "PBE+D3", "starting_structure": "a measured one from the Crystallography Open Database", "before_relaxation": {"space_group": "Fm-3m", "cell": {"a": 5.199}, "sites": [["Y", "4a", 0, 0, 0], ["H", "8c", 0.25, 0.25, 0.25]]}}, "measured": ["Measured at an unlisted temperature: a = 5.199 Å (Wyckoff, Crystal Structures, volume 1, 1963; COD 9009050). The relaxed volume is 2.7% smaller."], "notes_on_the_results": {"notes": ["Relaxed YH₂: space group Fm-3m, 3 atoms in the primitive cell, 11.40 Å³ per atom, 4.42 g/cm³", "Neighbours: Y has 8 H at 2.23 Å and 12 Y at 3.64 Å [YH₈ cube]. H has 4 Y at 2.23 Å.", "Formation energy: −0.780 eV per atom, from hcp Y (space group P6_3/mmc) and H₂ molecules.", "Magnetism: no moments. No lower state came from starting with parallel spins.", "Band gap (PBE+D3): none, so it is a metal. The density of states at the Fermi level, averaged over about 0.1 eV, is 0.23 per eV per atom."]}, "run_times": {"this_calculation": ["The learned potential PET-MAD, first guess at the structure, which DFT may not use (3 atoms): 15 s on 4 vCPUs (Intel Xeon).", "PBE+D3 single point, 4 runs (3 atoms): from 3 s (10×10×10 k-mesh, light settings) to 5 s (10×10×10 k-mesh, spin-polarised, light settings) on 4 vCPUs, summing to 17 s.", "PBE+D3 relaxation, 2 runs (3 atoms, 5 steps): 5 s (1,024 k-points) and 10 s (18×18×18 k-mesh) on 4 vCPUs (Intel Xeon).", "PBE+D3 single point with band energies (3 atoms, 11×11×11 k-mesh, bands at 199 k-points): 6 s on 4 vCPUs (Intel Xeon).", "s-dftd3, D3 dispersion energies at several volumes (3 atoms): 1 s on 4 vCPUs (Intel Xeon).", "Together these used 3.6 vCPU-minutes."]}}